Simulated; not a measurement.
{"series": "Co(CH3C(O)CHC(CH2)O)* → Co* + CH3C(O)CHC(CH2)O*, on the clean faces of conductors", "what_changes": "the face", "about": "These values are gathered from the members' own records, and the series may have further members that aren't given here. A pair of members is compared in the methods that have both. The methods disagree on it if two put it in opposite orders, each by more than any stated margin, and it's otherwise too close to tell if one is within that margin. Signs are counted likewise. A percentage is null where the mean size is within the margin. Agreement between methods doesn't show that they're right.", "quantities": [{"quantity": "the reaction's energy, in eV", "methods_and_checks": ["Plane-wave PAW DFT. rev-vdW-DF2 made the structures and vibrations, from starts that learned potentials proposed, and r²SCAN+rVV10, optB88-vdW and RPBE are single points on those structures. optB88-vdW is close kin to rev-vdW-DF2, so their agreement shows little, and RPBE has no dispersion, so it binds large fragments too weakly. A star marks what is adsorbed. Each fragment is alone in its cell on a clean face, where a film that grows is crowded and rough. Energies are electronic, with no zero-point energy unless they say so. Against 9 binding energies of H, O and small molecules on Ru, Rh and Ir, derived from measurements, the mean absolute error was 0.33 eV (29% of the mean size) in rev-vdW-DF2, 0.49 (43%) in r²SCAN+rVV10, 0.33 (29%) in optB88-vdW and 0.29 (25%) in RPBE. In rev-vdW-DF2, all of them were too strong. RPBE's error is mostly that of NH₃ and two alkanes, which it binds too weakly or not at all. In rev-vdW-DF2, 7 differences between them of over 0.2 eV (0.61 on average) were 25% off, and 100% had the right sign. So rev-vdW-DF2 missed our pass mark (0.2 eV and 25%, with differences under 50% off and 85% right in sign). Trends between faces are barely tested. No measured case had a halogen, a precursor or a large ligand, or was on Mo or a compound. In all 26 whole reactions that were checked against tabulated enthalpies (of metal halides, carbonyls and RuO₄), all four methods put the way from the gaseous precursor to the film too far uphill, by a mean 1.6 to 1.9 eV a molecule (47% to 57% of the mean size). Their spread doesn't show this error, and how it's shared among the steps is unknown."], "members": [{"member": "Co(0001)", "rev-vdW-DF2": 0.38, "r²SCAN+rVV10": 0.38, "optB88-vdW": 0.34, "RPBE": 0.35}, {"member": "CoAl(110)", "note": "Co(CH3C(O)CHC(CH2)O)* has a moment, but r²SCAN+rVV10 would make the whole slab a magnet. So that method ran without spin, and its energy includes rev-vdW-DF2's change with spin, of -0.45 eV. Co* has a moment, but r²SCAN+rVV10 would make the whole slab a magnet. So that method ran without spin, and its energy includes rev-vdW-DF2's change with spin, of -0.68 eV. Co* has a moment in RPBE that differs from rev-vdW-DF2's by over 2 μB, so that energy may include the slab's own magnetism. Co* had the program's warning on its electronic state: unconfirmed state.", "rev-vdW-DF2": -0.03, "optB88-vdW": 0.03, "RPBE": 0.47}, {"member": "CoSi(100)", "note": "Co(CH3C(O)CHC(CH2)O)* has a moment, but r²SCAN+rVV10 would make the whole slab a magnet. So that method ran without spin, and its energy includes rev-vdW-DF2's change with spin, of -0.02 eV. Co* has a moment, but r²SCAN+rVV10 would make the whole slab a magnet. So that method ran without spin, and its energy includes rev-vdW-DF2's change with spin, of -0.08 eV.", "rev-vdW-DF2": 0.41, "r²SCAN+rVV10": 0.66, "optB88-vdW": 0.38, "RPBE": 0.42}, {"member": "CoSi₂(111)", "rev-vdW-DF2": -0.26, "r²SCAN+rVV10": -0.24, "optB88-vdW": -0.31, "RPBE": -0.23}]}, {"quantity": "the barrier, as the rise from the reactants to the highest of them, the top and the products, in eV", "methods_and_checks": ["Plane-wave PAW DFT. rev-vdW-DF2 made the structures and vibrations, from starts that learned potentials proposed, and r²SCAN+rVV10, optB88-vdW and RPBE are single points on those structures. optB88-vdW is close kin to rev-vdW-DF2, so their agreement shows little, and RPBE has no dispersion, so it binds large fragments too weakly. A star marks what is adsorbed. Each fragment is alone in its cell on a clean face, where a film that grows is crowded and rough. Energies are electronic, with no zero-point energy unless they say so. Against 15 barriers of small molecules on Ru, Rh, Ir and NiAl, derived from measurements (three are those of functionals that match molecular beams, one of them RPBE), the mean absolute error was 0.41 eV (46% of the mean size) in rev-vdW-DF2, 0.50 (55%) in r²SCAN+rVV10, 0.35 (39%) in optB88-vdW and 0.16 (18%) in RPBE. On average rev-vdW-DF2 put the 7 from the gas 0.56 eV (77%) too low, the 5 splittings on the surface 0.29 eV (31%) too low and the 3 recombinations 0.28 eV (22%) too high. In rev-vdW-DF2, 29 differences between them of over 0.2 eV (0.87 on average) were 58% off, and 86% had the right sign. So rev-vdW-DF2 missed our pass mark (0.2 eV and 25%, with differences under 50% off and 85% right in sign). RPBE met it. Trends between faces are barely tested. No measured case had a halogen, a precursor or a large ligand, or was on Mo or a silicide. In all 26 whole reactions that were checked against tabulated enthalpies (of metal halides, carbonyls and RuO₄), all four methods put the way from the gaseous precursor to the film too far uphill, by a mean 1.6 to 1.9 eV a molecule (47% to 57% of the mean size). Their spread doesn't show this error, and how it's shared among the steps is unknown."], "members": [{"member": "Co(0001)", "rev-vdW-DF2": 0.68, "r²SCAN+rVV10": 0.38, "optB88-vdW": 0.62, "RPBE": 0.68}, {"member": "CoAl(110)", "note": "Co(CH3C(O)CHC(CH2)O)* has a moment, but r²SCAN+rVV10 would make the whole slab a magnet. So that method ran without spin, and its energy includes rev-vdW-DF2's change with spin, of -0.45 eV. Co* has a moment, but r²SCAN+rVV10 would make the whole slab a magnet. So that method ran without spin, and its energy includes rev-vdW-DF2's change with spin, of -0.68 eV. Co* has a moment in RPBE that differs from rev-vdW-DF2's by over 2 μB, so that energy may include the slab's own magnetism. Co* had the program's warning on its electronic state: unconfirmed state. On a rigid slab the saddle has no imaginary mode, so its lowest one is left out of the rates. The top has a moment, but r²SCAN+rVV10 would make the whole slab a magnet. So that method ran without spin, and its energy includes rev-vdW-DF2's change with spin, of -0.67 eV. The top had the program's warning on its electronic state: unconfirmed state. ", "rev-vdW-DF2": 0.49, "optB88-vdW": 0.51, "RPBE": 0.95}, {"member": "CoSi(100)", "note": "The reactants are still whole on both sides of this saddle, so it only changes how they're bound. Co(CH3C(O)CHC(CH2)O)* has a moment, but r²SCAN+rVV10 would make the whole slab a magnet. So that method ran without spin, and its energy includes rev-vdW-DF2's change with spin, of -0.02 eV. Co* has a moment, but r²SCAN+rVV10 would make the whole slab a magnet. So that method ran without spin, and its energy includes rev-vdW-DF2's change with spin, of -0.08 eV. The top has a moment, but r²SCAN+rVV10 would make the whole slab a magnet. So that method ran without spin, and its energy includes rev-vdW-DF2's change with spin, of -0.23 eV. ", "rev-vdW-DF2": 1.26, "optB88-vdW": 1.21, "RPBE": 1.16}, {"member": "CoSi₂(111)", "note": "On a rigid slab the saddle has no imaginary mode, so its lowest one is left out of the rates. The top moves an atom of the slab by 1.1 Å, so it doesn't simply lie on the face as that was cut. ", "rev-vdW-DF2": 0.54, "r²SCAN+rVV10": 0.84, "optB88-vdW": 0.46, "RPBE": 0.54}]}]}